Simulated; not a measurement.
{"formula": "Ba2GaWO6", "space_group": "R-3m", "property": "Bader charges", "method": {"name": "r²SCAN+U (U = 3 eV on W), with Bader's analysis of the density", "program": "our DFT code", "known_error": "In our tests on over 100 crystals, our DFT code's and VASP's mean charges of an element differed by 0.01 e in the median, and by about 0.3 e at most, in perchlorates, where our DFT code's match a calculation with all the electrons."}, "notes": ["Sites are numbered by element in the order of the structure's list, and are given only where an element's atoms differ by 0.05 e or more.", "A Bader charge is not an oxidation state: in a salt it's usually smaller, and in an alloy it also counts how the atoms share the space.", "Our own script averages the atoms' charges, and gives any maximum of the density on a bond between two like atoms of a non-metal or metalloid to those atoms.", "The values leave out spin–orbit coupling.", "The remaining notes are on the crystal's structure and ground state.", "The gap in r²SCAN+U may be too narrow, but a U on Mo or W can also open a gap in a crystal that is really a metal.", "The magnetic orders were compared without spin–orbit coupling, which is strong on W, and can change which is lowest.", "r²SCAN+U can choose the wrong magnetic order, or give one to a crystal that really has none.", "A U can give moments to a compound with one d electron that really has none, as it does the metal SrVO₃, and VO₂, whose ions really pair."], "caution": "The crystal's structure or ground state is in some doubt; see the notes after the results.", "values": {"mean_charges_e": {"Ba": 1.61, "Ga": 1.97, "W": 2.8, "O": -1.33}, "charges_of_unlike_sites_e": {"W1": 2.86, "W2": 2.75}, "mean_basin_volumes_Å3": {"Ba": 21.9, "Ga": 7.1, "W": 9.4, "O": 12.8}}, "structure": {"cell": {"a": 5.806, "c": 28.214}, "sites": [["Ba", "6c", 0, 0, 0.1278], ["Ba", "6c", 0, 0, 0.2832], ["Ga", "6c", 0, 0, 0.405], ["W", "3a", 0, 0, 0], ["W", "3b", 0, 0, 0.5], ["O", "18h", 0.1534, 0.8466, 0.4565], ["O", "18h", 0.1647, 0.8353, 0.0388]], "relaxed_in": "r²SCAN+U (U = 3 eV on W)", "starting_structure": "a calculated one from the Alexandria database"}, "ground_state": {"method": "r²SCAN+U", "program": "our DFT code", "energy_above_hull_meV_per_atom": 86, "magnetic_order": "ferromagnetic"}, "notes_on_the_results": {"notes": ["The remaining notes are on the crystal's structure and ground state.", "The lowest calculated mixture of competing phases rests on the fitted energy of W, with which that metal's compounds are usually off by 0.1 eV for each of its atoms, and seldom by over 0.3. Alloys and other metal-rich compounds of W are left out in r²SCAN+U, and one of them might lower the mixture."]}, "run_times": {"this_property": ["Our DFT code, r²SCAN+U single point with Bader charges (20 atoms, 200 k-points, spin-polarised): 28 s on 16 vCPUs (AMD EPYC)."]}}